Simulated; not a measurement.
{"material": "amorphous SiO₂/largely crystalline HfO₂ with an oxide layer of 75% Ge and 25% Zr", "family": "dipole layers between amorphous silica and largely crystalline hafnia", "design": {"dopant": "Zr", "codopant": "Ge", "share": 75}, "added_cations_1e14_per_cm2": {"Ge": 5.44, "Zr": 1.81}, "method": "Learned potentials made this structure. NEP89 quenched the two films, and PET-MAD relaxed them, and then, with every mass set to 25 u, melted the middle of the stack at 5000 K, held it at 3200 K for 4.5 ps, cooled it to 1400 K in 9 ps and then to 100 K, and relaxed it. r²SCAN at 500 eV (PAW, Γ point, dipole correction) then relaxed it for up to 12 steps, towards 0.12 eV/Å. Atoms tagged 0 stayed where the potentials put them, and those tagged 2 moved as one body. The undoped stacks' and crystalline oxides' values were calculated beforehand in the DFT code, with the same PAW files. A threshold shift is the vacuum step of a blank, which is the same stack with a layer of HfO₂, less this stack's.", "check_against_measurements": "This method missed its check: for six elements, differences between mean shifts were 0.32 V off, where 0.25 was allowed and predicting no change gives 0.44. That supports a large change's direction, and not its size. The other quantities are unchecked. No measured shift was compared for Ge. No measured shift was compared for Zr.", "limits": "There is no silicon channel, gate metal or fixed charge, and the layer was put at the interface by hand. The potentials have no explicit long-range electrostatics. PET-MAD's energies favour large dipoles more than r²SCAN's do, so it probably exaggerates differences between layers. The slab's free faces can set its gap. The melt's height is fixed by an assumed volume for each oxide, which the added thickness mostly repeats.", "note": "This is one small glass. Its step scatters from glass to glass by 0.6 to 1.2 V, depending on the layer, so only the mean of many is a prediction. A state's shares are as the DFT code divides it among the atoms, and another division would give other shares.", "zero_of_the_shifts": "The blank only adds HfO₂ to HfO₂, which should shift nothing, yet its vacuum step lies 0.26 ± 0.05 V from that of the stack with no layer, for an unknown cause. So the zero of these shifts is unsure by about that much, and those from the blank were mostly more negative than the measured ones. This layer's mean shift is negative from the blank and positive from the stack with no layer, so the calculation doesn't show which way it moves a threshold.", "threshold_shift_of_all_cells_V": {"mean": -0.076, "standard_error": 0.07, "cells": 124, "mean_from_the_stack_with_no_layer": 0.179}, "r2SCAN": {"vacuum_step_hafnia_less_silica_eV": -1.307, "slab_gap_eV": 4.391, "highest_filled_state_shares": {"Si": 0.0, "O": 0.95, "Hf": 0.03, "Ge": 0.02, "Zr": 0.0}, "lowest_empty_state_shares": {"Si": 0.02, "O": 0.45, "Hf": 0.18, "Ge": 0.09, "Zr": 0.26}, "threshold_shift_V": -0.776, "largest_force_left_eV_per_angstrom": 0.109, "dopants": {"Ge": {"effective_coordination_number": 3.94, "oxygen_bond_angstrom": 1.744, "share_of_its_oxygens_on_Si": 0.4, "share_of_its_oxygens_on_Hf": 0.3}, "Zr": {"effective_coordination_number": 4.8, "oxygen_bond_angstrom": 2.053, "share_of_its_oxygens_on_Si": 0.3, "share_of_its_oxygens_on_Hf": 0.5}}, "Si_O_Si_bridges": 43, "oxygens_on_one_Si": 10, "O_O_bonds": 0}, "structure_from_the_learned_potentials": {"cell_angstrom": [10.5, 10.5, 29.0], "elements": "Si Si Si O O Si O Si O O O O O Si O Si O Si O O O Si O O Si O O O O O Si Si Si O Si Si O Si O O O O Si O Si O O O O O Si Si O O O Si Si O O O Si O O Si O O O O O O O O Hf O O O Hf O O O O O O O O O O O Hf Hf O O O O Hf O Hf Hf Hf Hf Hf O O O O Hf O Hf O Hf Hf O O O O Hf O O Hf O Hf Hf Hf O O Hf Hf O Hf Hf O O O O Hf O O O O O O O O O O O O O O Ge O O O O O Ge Zr Zr O Ge Ge Ge O O Ge O O O", "tags": "100000100111101010100010000011111100110000011010001111111110111101101000122212212212222111111221112121211212122211211122211221112212212111221221111111111111111111111111", "positions_angstrom": [[4.17, 8.069, 12.052], [4.351, 6.326, 8.836], [2.448, 8.462, 7.987], [2.838, 4.144, 6.147], [7.627, 9.33, 5.289], [5.653, 1.527, 7.736], [5.185, 0.663, 9.041], [7.677, 0.293, 5.983], [6.146, 0.677, 6.417], [8.352, 5.281, 12.129], [6.807, 9.396, 11.296], [4.214, 5.976, 10.375], [4.01, 8.717, 13.549], [7.079, 5.138, 6.089], [8.862, 0.031, 12.165], [1.261, 4.443, 6.397], [1.932, 4.834, 10.474], [0.442, 7.311, 6.337], [4.143, 9.107, 10.781], [1.574, 8.473, 6.603], [0.241, 3.421, 5.595], [9.214, 2.897, 5.912], [8.298, 7.831, 12.46], [8.537, 1.519, 5.253], [8.112, 7.9, 5.919], [5.745, 7.101, 8.677], [7.882, 7.853, 7.54], [10.353, 6.924, 7.788], [9.962, 3.891, 10.247], [0.639, 0.439, 11.113], [10.49, 7.72, 9.289], [9.649, 10.452, 10.729], [7.076, 7.79, 11.367], [10.477, 6.319, 10.082], [7.291, 6.694, 8.529], [4.309, 4.074, 6.825], [6.357, 1.077, 12.626], [7.314, 10.236, 12.622], [3.362, 9.729, 8.335], [4.557, 2.524, 7.138], [8.149, 4.062, 5.528], [8.451, 0.153, 7.401], [8.473, 1.536, 8.27], [9.65, 8.95, 9.997], [3.967, 10.345, 9.721], [7.405, 5.312, 7.681], [1.466, 8.369, 9.263], [3.285, 7.091, 7.901], [7.002, 2.208, 8.339], [9.685, 7.836, 5.485], [3.025, 9.809, 14.287], [9.182, 3.964, 11.675], [7.704, 6.962, 10.078], [3.431, 4.61, 12.581], [10.181, 3.655, 12.907], [2.006, 0.981, 11.755], [2.65, 3.47, 13.43], [9.054, 1.041, 9.691], [1.98, 2.482, 12.345], [4.376, 4.826, 8.26], [3.024, 5.599, 11.381], [5.636, 7.309, 11.991], [1.686, 4.196, 14.515], [0.586, 4.864, 9.576], [0.984, 4.418, 8.016], [3.083, 0.92, 10.544], [6.148, 2.055, 15.764], [9.368, 2.627, 7.51], [7.071, 9.737, 14.175], [7.318, 6.586, 5.355], [1.026, 5.926, 5.759], [5.529, 4.662, 5.9], [1.736, 9.786, 19.692], [4.003, 6.35, 21.925], [6.49, 1.104, 23.684], [4.003, 9.849, 21.927], [6.845, 2.831, 19.622], [6.532, 6.35, 21.727], [1.285, 6.346, 21.748], [5.389, 8.13, 16.474], [6.489, 4.601, 23.681], [3.69, 1.096, 23.745], [5.433, 4.59, 20.107], [8.93, 8.098, 23.747], [1.244, 4.596, 23.704], [6.49, 8.106, 23.677], [9.259, 2.843, 21.933], [2.383, 0.101, 13.053], [6.926, 9.918, 19.578], [4.111, 7.937, 18.34], [3.288, 9.809, 18.171], [8.181, 2.363, 17.653], [5.425, 8.192, 19.892], [6.532, 9.857, 21.723], [2.541, 6.347, 23.328], [5.437, 2.86, 18.239], [1.482, 6.276, 19.608], [9.465, 4.53, 18.018], [10.377, 1.095, 22.227], [9.6, 0.995, 18.297], [7.782, 9.848, 23.312], [2.706, 7.997, 19.877], [1.286, 9.848, 21.747], [5.442, 6.205, 18.213], [2.698, 4.57, 19.873], [2.541, 2.846, 23.327], [7.969, 4.563, 19.444], [10.374, 4.595, 22.23], [7.937, 6.671, 17.767], [7.782, 6.348, 23.314], [2.541, 9.847, 23.328], [9.259, 9.846, 21.931], [8.008, 1.166, 19.834], [5.853, 10.452, 17.824], [6.534, 2.846, 21.725], [1.548, 2.853, 19.652], [2.736, 1.095, 19.93], [5.432, 1.061, 20.104], [7.782, 2.844, 23.314], [3.69, 8.097, 23.744], [5.121, 4.6, 22.208], [4.13, 4.517, 18.411], [6.866, 6.367, 19.644], [1.286, 2.841, 21.745], [4.005, 2.848, 21.929], [9.425, 8.043, 18.294], [4.186, 1.166, 18.498], [6.099, 3.826, 13.677], [5.12, 8.101, 22.206], [5.122, 1.099, 22.208], [9.784, 8.331, 16.272], [1.245, 8.098, 23.705], [8.928, 4.594, 23.745], [0.173, 8.063, 20.021], [10.375, 8.097, 22.23], [0.155, 4.605, 20.074], [0.228, 0.987, 20.033], [0.119, 2.876, 18.246], [1.246, 1.099, 23.705], [8.932, 1.094, 23.746], [4.836, 4.72, 16.143], [9.26, 6.347, 21.935], [3.688, 4.599, 23.743], [9.761, 3.866, 15.965], [8.333, 2.332, 14.38], [8.005, 2.861, 11.594], [1.793, 9.317, 15.242], [7.499, 4.485, 16.595], [7.954, 8.073, 19.878], [5.113, 3.344, 15.075], [0.556, 9.709, 18.042], [3.69, 2.654, 14.377], [10.138, 0.764, 16.273], [2.839, 7.094, 12.008], [7.228, 6.498, 14.574], [7.146, 2.554, 13.066], [5.876, 9.978, 15.788], [6.453, 6.212, 16.319], [2.941, 6.291, 18.036], [0.338, 9.685, 16.161], [7.872, 2.871, 15.984], [8.533, 6.43, 13.444], [0.062, 6.212, 18.086], [10.04, 6.107, 14.254], [10.473, 4.405, 14.466], [2.959, 2.797, 18.05], [8.399, 9.825, 18.134], [4.088, 0.055, 15.278]]}, "structure_after_r2SCAN": {"cell_angstrom": [10.5, 10.5, 29.0], "elements": "Si Si Si O O Si O Si O O O O O Si O Si O Si O O O Si O O Si O O O O O Si Si Si O Si Si O Si O O O O Si O Si O O O O O Si Si O O O Si Si O O O Si O O Si O O O O O O O O Hf O O O Hf O O O O O O O O O O O Hf Hf O O O O Hf O Hf Hf Hf Hf Hf O O O O Hf O Hf O Hf Hf O O O O Hf O O Hf O Hf Hf Hf O O Hf Hf O Hf Hf O O O O Hf O O O O O O O O O O O O O O Ge O O O O O Ge Zr Zr O Ge Ge Ge O O Ge O O O", "tags": "100000100111101010100010000011111100110000011010001111111110111101101000122212212212222111111221112121211212122211211122211221112212212111221221111111111111111111111111", "positions_angstrom": [[4.367, 7.914, 12.011], [4.351, 6.326, 8.836], [2.448, 8.462, 7.987], [2.838, 4.144, 6.147], [7.627, 9.33, 5.289], [5.653, 1.527, 7.736], [5.257, 0.586, 9.015], [7.677, 0.293, 5.983], [6.146, 0.677, 6.417], [8.459, 5.123, 12.067], [6.944, 9.159, 11.113], [4.244, 6.026, 10.382], [4.282, 8.731, 13.469], [7.079, 5.138, 6.089], [8.918, -0.083, 12.044], [1.261, 4.443, 6.397], [1.983, 4.845, 10.484], [0.442, 7.311, 6.337], [4.279, 8.916, 10.711], [1.574, 8.473, 6.603], [0.241, 3.421, 5.595], [9.214, 2.897, 5.912], [8.524, 7.679, 12.361], [8.537, 1.519, 5.253], [8.112, 7.9, 5.919], [5.745, 7.101, 8.677], [7.882, 7.853, 7.54], [10.353, 6.924, 7.788], [10.063, 3.799, 10.188], [0.721, 0.212, 10.968], [10.518, 7.662, 9.274], [9.693, 10.355, 10.613], [7.246, 7.584, 11.348], [10.514, 6.274, 10.083], [7.291, 6.694, 8.529], [4.309, 4.074, 6.825], [6.396, 0.846, 12.347], [7.378, 10.043, 12.424], [3.362, 9.729, 8.335], [4.557, 2.524, 7.138], [8.149, 4.062, 5.528], [8.451, 0.153, 7.401], [8.473, 1.536, 8.27], [9.616, 8.874, 9.877], [4.085, 10.215, 9.707], [7.405, 5.312, 7.681], [1.49, 8.322, 9.275], [3.285, 7.091, 7.901], [7.002, 2.208, 8.339], [9.685, 7.836, 5.485], [3.033, 9.592, 14.193], [9.247, 3.802, 11.585], [7.78, 6.755, 10.048], [3.604, 4.363, 12.411], [10.179, 3.359, 12.824], [2.036, 0.782, 11.67], [2.768, 3.197, 13.171], [9.124, 1.013, 9.646], [1.94, 2.323, 12.111], [4.376, 4.826, 8.26], [3.118, 5.513, 11.404], [5.819, 7.14, 12.042], [1.897, 3.921, 14.311], [0.638, 4.834, 9.577], [0.984, 4.418, 8.016], [3.216, 0.739, 10.576], [6.082, 1.372, 15.364], [9.368, 2.627, 7.51], [7.103, 9.423, 13.908], [7.318, 6.586, 5.355], [1.026, 5.926, 5.759], [5.529, 4.662, 5.9], [1.92, 9.032, 19.274], [4.242, 5.578, 21.509], [6.729, 0.332, 23.268], [4.242, 9.078, 21.511], [7.01, 2.071, 19.211], [6.772, 5.579, 21.311], [1.524, 5.574, 21.332], [5.363, 7.369, 16.05], [6.728, 3.83, 23.265], [3.93, 0.324, 23.329], [5.641, 3.822, 19.696], [9.169, 7.326, 23.331], [1.484, 3.825, 23.288], [6.729, 7.335, 23.261], [9.499, 2.071, 21.517], [2.379, -0.071, 13.0], [7.096, 9.162, 19.163], [4.291, 7.176, 17.976], [3.454, 9.019, 17.805], [8.308, 1.65, 17.272], [5.639, 7.456, 19.498], [6.771, 9.085, 21.307], [2.781, 5.575, 22.912], [5.607, 2.11, 17.821], [1.716, 5.545, 19.223], [9.73, 3.83, 17.722], [10.616, 0.323, 21.812], [9.744, 0.26, 17.924], [8.022, 9.076, 22.896], [2.912, 7.245, 19.523], [1.526, 9.076, 21.331], [5.639, 5.485, 17.85], [2.888, 3.804, 19.484], [2.781, 2.074, 22.911], [8.154, 3.794, 19.062], [10.614, 3.823, 21.814], [8.142, 5.875, 17.388], [8.022, 5.576, 22.898], [2.781, 9.076, 22.912], [9.498, 9.074, 21.515], [8.194, 0.417, 19.435], [6.026, 9.678, 17.343], [6.774, 2.074, 21.309], [1.753, 2.082, 19.223], [2.936, 0.352, 19.466], [5.616, 0.276, 19.642], [8.022, 2.072, 22.898], [3.929, 7.325, 23.328], [5.36, 3.828, 21.792], [4.306, 3.772, 18.022], [7.084, 5.596, 19.245], [1.526, 2.07, 21.329], [4.244, 2.077, 21.513], [9.603, 7.293, 17.915], [4.339, 0.409, 17.991], [6.169, 3.476, 13.526], [5.359, 7.329, 21.79], [5.361, 0.328, 21.792], [9.883, 7.613, 15.879], [1.485, 7.327, 23.289], [9.168, 3.822, 23.329], [0.389, 7.358, 19.626], [10.615, 7.326, 21.814], [0.365, 3.843, 19.65], [0.432, 0.222, 19.63], [0.292, 2.101, 17.838], [1.485, 0.327, 23.289], [9.171, 0.322, 23.33], [4.806, 4.09, 15.864], [9.499, 5.575, 21.519], [3.928, 3.827, 23.327], [9.993, 3.69, 15.736], [8.398, 1.836, 14.114], [8.042, 2.746, 11.378], [1.85, 8.723, 14.868], [7.432, 3.73, 16.106], [8.162, 7.305, 19.487], [5.132, 2.769, 14.781], [0.704, 9.003, 17.624], [3.758, 2.172, 13.94], [10.174, 0.068, 15.878], [3.031, 6.952, 12.189], [7.584, 6.246, 14.486], [7.241, 2.284, 12.825], [5.748, 9.229, 15.36], [6.59, 5.508, 15.961], [3.126, 5.548, 17.667], [0.382, 9.001, 15.779], [7.729, 2.081, 15.694], [8.85, 6.282, 13.33], [0.287, 5.539, 17.756], [10.462, 5.902, 13.854], [10.693, 4.198, 14.271], [3.128, 2.072, 17.615], [8.574, 9.075, 17.773], [3.957, -0.273, 15.385]]}, "run_times": ["melt and quench of 2 cells with the learned potential PET-MAD, 64 runs (168 atoms): 2,061 to 5,232 s each on 4 vCPUs (AMD EPYC, Intel Xeon).", "r²SCAN relaxation, 128 runs (168 atoms): 105 to 713 s each on 16 vCPUs (AMD EPYC, Intel Xeon).", "HSE06 single point, 3 runs (168 atoms): 410 to 518 s each on 16 vCPUs (AMD EPYC)."]}